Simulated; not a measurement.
{"material": "Sb(0001) on SnO(001) (litharge structure)", "family": "metal films on oxides and halides", "design": {"metal": "Sb(0001)", "substrate": "SnO(001)"}, "interface": "Sb(0001) on SnO(001) (litharge structure)", "metal_structure": "α-arsenic", "model": "A clean film on a clean face, at 0 K. It is strained to a common cell with at least six of its atoms to a layer, and never to a smaller one or a multiple of that, even where the two lattices match, so it usually meets the face at many different sites. The work of adhesion is the work to part them, or twice the metal's surface energy if that is less. The contact angle follows from it by the Young–Dupré equation.", "method": "r²SCAN+rVV10 with PAW, in the DFT code. The learned potential PET-MAD searched for the face's reconstruction and the film's placing, and DFT relaxed the lowest that it found, with the ceramic's lower half held and the film's outer layers rigid. There is no dipole correction. Each material's crystal, the ceramic's surface energy and the metal's were calculated once beforehand, and aren't among this design's timed runs. The crystals are from the DFT code, and a surface energy whose method isn't given above is from the DFT code.", "check_against_measurements": {"summary": "The work of adhesion was compared with published wetting, mostly read at second hand (Harding 1970, Ogino 1973, Li 1992, Gladkikh 2015, and others). Nearly all is of liquid drops, whose works were divided by 0.78, the median ratio of the liquids' measured tensions to the calculated surface energies. On 46 pairs, changes were 0.73 J/m² off, against 0.84 for predicting none, but changes of substrate alone were no better than predicting none, and Fe, Co and Ni on silica came out about 1 J/m² too low. So the least change is supported only for a change of metal. A single contact angle, fitted to all pairs, does better, at 0.60. Pairs that reacted in the laboratory were left out, though some are allowed here, such as Ti on MgO. The angle was not scored, and the height and the barrier are unchecked. Three pairs that were found later, on Y₂O₃ and BaTiO₃, were missed by 0.4 to 0.6 J/m², and leave those figures nearly as they are. Only 16 of the listed crystals were compared, so the rest are unchecked, as are films of Sb, Bi and compounds.", "properties": {"work of adhesion": {"bar": "missed, with an error in a change of 0.73 J/m² where at most 0.45 was allowed, and 73% of signs right where 80% were needed", "least_change_taken_as_resolved": "0.8 J/m²"}}, "failed": {"a work of adhesion's change between two substrates": "an error in a change of 0.68 J/m², against a bar of 0.45 and 0.60 for predicting no change"}}, "work_of_adhesion_J_per_m2": 0.33, "work_to_part_J_per_m2": 0.33, "work_to_part_before_sides_relax_J_per_m2": 0.34, "work_to_part_by_PET_MAD_J_per_m2": 0.09, "given_back_as_sides_relax_J_per_m2": {"film": 0.0, "ceramic": 0.0}, "contact_angle_degrees": 84, "metal_surface_energy_J_per_m2": 0.3, "ceramic_surface_energy_mean_of_both_faces_J_per_m2": 0.26, "first_layer_above_highest_ceramic_atom_angstrom": 2.93, "first_layer_to_nearest_ceramic_atom": {"Sb–Sn": {"least_angstrom": 3.55, "mean_angstrom": 3.67, "film_atoms": 7, "film_atoms_near_the_least": 6, "near_means_within_angstrom": 0.35}, "Sb–O": {"least_angstrom": 4.08, "mean_angstrom": 4.23, "film_atoms": 7, "film_atoms_near_the_least": 6, "near_means_within_angstrom": 0.35}}, "in_the_top_angstrom_of_a_cell_of_the_bare_face": "1 Sn", "area_angstrom2": 115.1, "film_principal_strains": [0.012, 0.0016], "angle_as_laid_between_film_shortest_in_plane_bond_and_face_shortest_repeat_degrees": 0.0, "k_mesh": [4, 2, 1], "electron_barrier_with_HSE06_edges_eV": null, "ceramic_HSE06_gap_on_its_mesh_eV": 0.25, "barrier_range_over_the_middle_atoms_eV": null, "barrier_definition": "The bulk's HSE06 conduction edge, lined up on the electrostatic potential at the slab's middle atoms, less the slab's r²SCAN+rVV10 Fermi level. The range is the span of those atoms' line-ups. That span is between single sites of a thin, relaxed slab, and isn't the mean's error. In 173 test designs the innermost atoms alone moved the mean by at most about 0.25 eV.", "crystals": ["SnO is indexed in P4/nmm, with a = 3.793 Å, c = 4.761 Å, as DFT relaxed it. It started from the Crystallography Open Database's entry 1100021, which PET-MAD relaxed first.", "Sb is indexed in R-3m, with a = 4.328 Å, c = 11.344 Å, as DFT relaxed it. It started from the Crystallography Open Database's entry 9009655, which PET-MAD relaxed first."], "structure_relaxed_by_PET_MAD": {"cell_angstrom": [[-7.586, 0.0, 0.0], [-3.793, -15.171, 0.0], [0.0, 0.0, 30.981]], "elements": ["Sn", "Sn", "Sn", "Sn", "Sn", "Sn", "Sn", "Sn", "O", "O", "O", "O", "O", "O", "O", "O", "O", "O", "O", "O", "O", "O", "O", "O", "Sn", "Sn", "Sn", "Sn", "Sn", "Sn", "Sn", "Sn", "Sn", "Sn", "Sn", "Sn", "Sn", "Sn", "Sn", "Sn", "O", "O", "O", "O", "O", "O", "O", "O", "O", "O", "O", "O", "O", "O", "O", "O", "Sn", "Sn", "Sn", "Sn", "Sn", "Sn", "Sn", "Sn", "Sb", "Sb", "Sb", "Sb", "Sb", "Sb", "Sb", "Sb", "Sb", "Sb", "Sb", "Sb", "Sb", "Sb", "Sb", "Sb", "Sb", "Sb", "Sb", "Sb", "Sb", "Sb", "Sb", "Sb", "Sb", "Sb", "Sb", "Sb", "Sb", "Sb", "Sb", "Sb", "Sb", "Sb", "Sb", "Sb", "Sb", "Sb", "Sb", "Sb", "Sb", "Sb"], "positions_angstrom": [[-7.586, -9.482, 5.5], [-7.586, -5.69, 5.5], [-7.586, -1.897, 5.5], [-3.793, -9.482, 5.5], [-3.793, -5.69, 5.5], [-3.793, -1.897, 5.5], [-7.586, -13.275, 5.5], [-3.793, -13.275, 5.5], [-7.586, -11.379, 6.658], [-7.586, -7.586, 6.658], [-7.586, -3.793, 6.658], [-3.793, -11.379, 6.658], [-3.793, -7.586, 6.658], [-3.793, -3.793, 6.658], [-3.793, -0.0, 6.658], [-0.0, -0.0, 6.658], [-5.689, -9.482, 6.658], [-5.689, -5.69, 6.658], [-5.689, -1.897, 6.658], [-9.482, -9.482, 6.658], [-1.896, -5.69, 6.658], [-1.896, -1.897, 6.658], [-5.689, -13.275, 6.658], [-9.482, -13.275, 6.658], [-5.689, -11.378, 7.811], [-5.689, -7.586, 7.811], [-5.689, -3.793, 7.811], [-9.482, -11.378, 7.811], [-9.482, -7.586, 7.811], [-1.896, -3.793, 7.811], [-1.896, 0.0, 7.811], [-5.689, 0.0, 7.811], [-7.58, -9.498, 10.644], [-7.578, -5.699, 10.618], [-7.577, -1.899, 10.613], [-3.788, -9.472, 10.646], [-3.789, -5.684, 10.662], [-3.791, -1.901, 10.672], [-7.582, -13.286, 10.664], [-3.785, -13.269, 10.625], [-7.582, -11.385, 11.818], [-7.58, -7.592, 11.772], [-7.579, -3.797, 11.742], [-3.787, -11.374, 11.778], [-3.79, -7.579, 11.82], [-3.79, -3.793, 11.847], [-3.791, -0.005, 11.845], [0.008, 0.002, 11.746], [-5.685, -9.485, 11.798], [-5.695, -5.692, 11.795], [-5.698, -1.899, 11.8], [-9.478, -9.482, 11.796], [-1.882, -5.691, 11.787], [-1.88, -1.9, 11.787], [-5.677, -13.277, 11.79], [-9.486, -13.275, 11.8], [-5.67, -11.384, 12.959], [-5.701, -7.589, 12.959], [-5.718, -3.798, 12.959], [-9.491, -11.378, 12.961], [-1.874, -7.585, 12.957], [-1.854, -3.798, 12.957], [-1.857, -0.005, 12.955], [-5.716, -0.001, 12.962], [-15.144, -19.198, 16.328], [-11.366, -17.036, 16.3], [-15.144, -14.868, 16.327], [-15.15, -23.559, 16.299], [-18.954, -21.351, 16.289], [-15.159, -27.894, 16.295], [-18.939, -25.686, 16.298], [-12.618, -19.196, 17.815], [-16.434, -17.032, 17.816], [-12.618, -14.873, 17.817], [-12.628, -23.523, 17.793], [-16.429, -21.38, 17.783], [-20.221, -27.854, 17.792], [-16.418, -25.719, 17.798], [-17.69, -19.203, 20.189], [-13.897, -17.036, 20.189], [-10.104, -14.868, 20.189], [-17.69, -23.538, 20.189], [-13.897, -21.37, 20.189], [-17.69, -27.872, 20.189], [-13.897, -25.705, 20.189], [-15.162, -19.203, 21.7], [-11.369, -17.036, 21.7], [-15.162, -14.868, 21.7], [-15.162, -23.538, 21.7], [-18.954, -21.37, 21.7], [-15.162, -27.872, 21.7], [-18.954, -25.705, 21.7], [-12.633, -19.203, 23.971], [-16.426, -17.036, 23.971], [-12.633, -14.868, 23.971], [-12.633, -23.538, 23.971], [-16.426, -21.37, 23.971], [-20.219, -27.872, 23.971], [-16.426, -25.705, 23.971], [-17.69, -19.203, 25.481], [-13.897, -17.036, 25.481], [-10.104, -14.868, 25.481], [-17.69, -23.538, 25.481], [-13.897, -21.37, 25.481], [-17.69, -27.872, 25.481], [-13.897, -25.705, 25.481]]}, "structure_relaxed_by_DFT": {"cell_angstrom": [[-7.586, 0.0, 0.0], [-3.793, -15.171, 0.0], [0.0, 0.0, 30.981]], "elements": ["Sn", "Sn", "Sn", "Sn", "Sn", "Sn", "Sn", "Sn", "O", "O", "O", "O", "O", "O", "O", "O", "O", "O", "O", "O", "O", "O", "O", "O", "Sn", "Sn", "Sn", "Sn", "Sn", "Sn", "Sn", "Sn", "Sn", "Sn", "Sn", "Sn", "Sn", "Sn", "Sn", "Sn", "O", "O", "O", "O", "O", "O", "O", "O", "O", "O", "O", "O", "O", "O", "O", "O", "Sn", "Sn", "Sn", "Sn", "Sn", "Sn", "Sn", "Sn", "Sb", "Sb", "Sb", "Sb", "Sb", "Sb", "Sb", "Sb", "Sb", "Sb", "Sb", "Sb", "Sb", "Sb", "Sb", "Sb", "Sb", "Sb", "Sb", "Sb", "Sb", "Sb", "Sb", "Sb", "Sb", "Sb", "Sb", "Sb", "Sb", "Sb", "Sb", "Sb", "Sb", "Sb", "Sb", "Sb", "Sb", "Sb", "Sb", "Sb", "Sb", "Sb"], "positions_angstrom": [[-7.586, -9.482, 5.5], [-7.586, -5.69, 5.5], [-7.586, -1.897, 5.5], [-3.793, -9.482, 5.5], [-3.793, -5.69, 5.5], [-3.793, -1.897, 5.5], [-7.586, -13.275, 5.5], [-3.793, -13.275, 5.5], [-7.586, -11.379, 6.658], [-7.586, -7.586, 6.658], [-7.586, -3.793, 6.658], [-3.793, -11.379, 6.658], [-3.793, -7.586, 6.658], [-3.793, -3.793, 6.658], [-3.793, -0.0, 6.658], [-0.0, -0.0, 6.658], [-5.689, -9.482, 6.658], [-5.689, -5.69, 6.658], [-5.689, -1.897, 6.658], [-9.482, -9.482, 6.658], [-1.896, -5.69, 6.658], [-1.896, -1.897, 6.658], [-5.689, -13.275, 6.658], [-9.482, -13.275, 6.658], [-5.689, -11.378, 7.811], [-5.689, -7.586, 7.811], [-5.689, -3.793, 7.811], [-9.482, -11.378, 7.811], [-9.482, -7.586, 7.811], [-1.896, -3.793, 7.811], [-1.896, 0.0, 7.811], [-5.689, 0.0, 7.811], [-7.59, -9.498, 10.298], [-7.584, -5.699, 10.268], [-7.58, -1.896, 10.256], [-3.797, -9.466, 10.302], [-3.8, -5.677, 10.325], [-3.8, -1.897, 10.332], [-7.593, -13.289, 10.323], [-3.791, -13.264, 10.271], [-7.592, -11.39, 11.469], [-7.586, -7.594, 11.416], [-7.579, -3.796, 11.375], [-3.794, -11.37, 11.423], [-3.799, -7.575, 11.475], [-3.799, -3.788, 11.505], [-3.799, -0.006, 11.503], [0.006, 0.003, 11.378], [-5.694, -9.484, 11.453], [-5.703, -5.69, 11.46], [-5.706, -1.897, 11.461], [-9.485, -9.479, 11.452], [-1.887, -5.686, 11.437], [-1.881, -1.897, 11.43], [-5.681, -13.278, 11.438], [-9.495, -13.275, 11.461], [-5.677, -11.386, 12.6], [-5.716, -7.59, 12.604], [-5.738, -3.794, 12.606], [-9.505, -11.374, 12.605], [-1.879, -7.578, 12.599], [-1.847, -3.789, 12.594], [-1.849, -0.004, 12.594], [-5.736, 0.0, 12.606], [-15.134, -19.225, 15.572], [-11.402, -17.039, 15.507], [-15.135, -14.839, 15.571], [-15.152, -23.59, 15.55], [-18.975, -21.332, 15.518], [-15.179, -27.915, 15.521], [-18.948, -25.652, 15.547], [-12.624, -19.188, 17.072], [-16.458, -17.033, 17.009], [-12.625, -14.887, 17.07], [-12.638, -23.5, 17.054], [-16.451, -21.4, 17.023], [-20.243, -27.84, 17.027], [-16.433, -25.744, 17.05], [-17.697, -19.202, 19.333], [-13.904, -17.034, 19.333], [-10.111, -14.867, 19.333], [-17.697, -23.536, 19.333], [-13.904, -21.369, 19.333], [-17.697, -27.871, 19.333], [-13.904, -25.704, 19.333], [-15.168, -19.202, 20.843], [-11.376, -17.034, 20.843], [-15.168, -14.867, 20.843], [-15.168, -23.536, 20.843], [-18.961, -21.369, 20.843], [-15.168, -27.871, 20.843], [-18.961, -25.704, 20.843], [-12.64, -19.202, 23.114], [-16.433, -17.034, 23.114], [-12.64, -14.867, 23.114], [-12.64, -23.536, 23.114], [-16.433, -21.369, 23.114], [-20.226, -27.871, 23.114], [-16.433, -25.704, 23.114], [-17.697, -19.202, 24.625], [-13.904, -17.034, 24.625], [-10.111, -14.867, 24.625], [-17.697, -23.536, 24.625], [-13.904, -21.369, 24.625], [-17.697, -27.871, 24.625], [-13.904, -25.704, 24.625]]}, "notes_on_the_results": {"why_null": "Values of electron_barrier_with_HSE06_edges_eV and barrier_range_over_the_middle_atoms_eV that aren't known to be sound are left out."}, "run_times": ["search of a film's placings with PET-MAD (106 atoms): 99 s on 16 vCPUs (AMD EPYC).", "r²SCAN+rVV10 relaxation of a slab, 5 runs (42 to 106 atoms): 31 to 971 s each on 16 vCPUs (AMD EPYC, Intel Xeon).", "r²SCAN+rVV10 relaxation of a joined cell (106 atoms): 449 s on 16 vCPUs (AMD EPYC).", "r²SCAN+rVV10 relaxation of a bare slab, 2 runs (64 atoms): 83 to 84 s each on 16 vCPUs (AMD EPYC).", "r²SCAN+rVV10 relaxation of a bare film in the DFT code, 2 runs (42 atoms): 70 to 72 s each on 16 vCPUs (AMD EPYC).", "r²SCAN+rVV10 single point of a crystal (4 atoms): 4 s on 16 vCPUs (AMD EPYC).", "HSE06 single point of a crystal (4 atoms): 26 s on 16 vCPUs (Intel Xeon).", "r²SCAN+rVV10 single point of a joined cell (106 atoms): 229 s on 16 vCPUs (Intel Xeon)."]}